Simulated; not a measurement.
{"material": "amorphous SiO₂/largely crystalline HfO₂ with an oxide layer of 75% Ce and 25% Tc", "family": "dipole layers between amorphous silica and largely crystalline hafnia", "design": {"dopant": "Ce", "codopant": "Tc", "share": 25}, "added_cations_1e14_per_cm2": {"Ce": 5.44, "Tc": 1.81}, "method": "Learned potentials made this structure. NEP89 quenched the two films, and PET-MAD relaxed them, and then, with every mass set to 25 u, melted the middle of the stack at 5000 K, held it at 3200 K for 4.5 ps, cooled it to 1400 K in 9 ps and then to 100 K, and relaxed it. r²SCAN at 500 eV (PAW, Γ point, dipole correction) then relaxed it for up to 12 steps, towards 0.12 eV/Å. Atoms tagged 0 stayed where the potentials put them, and those tagged 2 moved as one body. The undoped stacks' and crystalline oxides' values were calculated beforehand in the DFT code, with the same PAW files. A threshold shift is the vacuum step of a blank, which is the same stack with a layer of HfO₂, less this stack's. In trials with Tc alone, no chain of bonds joined the silica to the hafnia in 8 of 11 cells. The shift of such a cell is that of two separate faces with the oxide between them, and not of a bonded gate stack.", "check_against_measurements": "This method missed its check: for six elements, differences between mean shifts were 0.32 V off, where 0.25 was allowed and predicting no change gives 0.44. That supports a large change's direction, and not its size. The other quantities are unchecked. No measured shift was compared for Ce. No measured shift was compared for Tc.", "limits": "There is no silicon channel, gate metal or fixed charge, and the layer was put at the interface by hand. The potentials have no explicit long-range electrostatics. PET-MAD's energies favour large dipoles more than r²SCAN's do, so it probably exaggerates differences between layers. The slab's free faces can set its gap. The melt's height is fixed by an assumed volume for each oxide, which the added thickness mostly repeats.", "note": "This is one small glass. Its step scatters from glass to glass by 0.6 to 1.2 V, depending on the layer, so only the mean of many is a prediction. A state's shares are as the DFT code divides it among the atoms, and another division would give other shares.", "zero_of_the_shifts": "The blank only adds HfO₂ to HfO₂, which should shift nothing, yet its vacuum step lies 0.26 ± 0.05 V from that of the stack with no layer, for an unknown cause. So the zero of these shifts is unsure by about that much, and those from the blank were mostly more negative than the measured ones.", "threshold_shift_of_all_cells_V": {"mean": -0.52, "standard_error": 0.061, "cells": 114, "mean_from_the_stack_with_no_layer": -0.253}, "r2SCAN": {"vacuum_step_hafnia_less_silica_eV": -1.468, "slab_gap_eV": 1.699, "highest_filled_state_shares": {"Si": 0.0, "O": 0.87, "Hf": 0.03, "Tc": 0.0, "Ce": 0.09}, "lowest_empty_state_shares": {"Si": 0.0, "O": 0.06, "Hf": 0.0, "Tc": 0.02, "Ce": 0.92}, "threshold_shift_V": -0.554, "largest_force_left_eV_per_angstrom": 0.64, "dopants": {"Ce": {"effective_coordination_number": 5.22, "oxygen_bond_angstrom": 2.235, "share_of_its_oxygens_on_Si": 0.21, "share_of_its_oxygens_on_Hf": 0.68}, "Tc": {"effective_coordination_number": 4.16, "oxygen_bond_angstrom": 1.741, "share_of_its_oxygens_on_Si": 0.22, "share_of_its_oxygens_on_Hf": 0.11}}, "Si_O_Si_bridges": 44, "oxygens_on_one_Si": 8, "O_O_bonds": 0}, "structure_from_the_learned_potentials": {"cell_angstrom": [10.5, 10.5, 30.0], "elements": "Si O Si O Si O Si Si O O O Si O Si O O O Si O O O O Si O Si O O O O Si O O O O O O Si Si Si Si Si O O O O O Si O O O O O O O O O Si O O O Si Si O O O Si O Si O O Si Si O O Hf Hf O O Hf O Hf O O O O Hf Hf O Hf O Hf O O Hf O O O O O Hf O Hf O O O O Hf O O O O Hf O O Hf O O Hf Hf O O Hf O Hf Hf O Hf O O O Hf O O O Hf O O O O O O Hf Hf O O O Tc Ce Tc Ce O O O O O O O O O Ce O O O Ce Ce O O O O Ce O", "tags": "010100001111110111111101100110010010111010000111100000100001010011010010121221122121122112221112211121211111221211112211122212121221221222121222111111111111111111111111111", "positions_angstrom": [[3.743, 9.258, 7.14], [2.825, 1.978, 10.093], [0.996, 9.025, 6.298], [0.611, 2.514, 14.293], [5.669, 6.847, 7.306], [3.729, 0.395, 7.353], [1.188, 6.043, 5.979], [9.689, 3.949, 5.747], [8.678, 9.037, 12.659], [2.448, 8.039, 12.529], [8.978, 4.232, 12.021], [8.739, 1.272, 9.216], [1.352, 7.588, 10.11], [3.463, 5.17, 11.532], [6.398, 7.084, 8.731], [7.904, 6.406, 12.829], [6.438, 4.197, 12.884], [7.556, 5.003, 12.042], [0.126, 4.592, 9.828], [8.616, 0.156, 10.446], [3.808, 4.04, 12.67], [0.589, 2.811, 11.632], [3.985, 4.706, 6.1], [5.758, 8.618, 12.143], [0.796, 1.794, 12.884], [5.349, 4.508, 5.174], [6.988, 3.467, 7.008], [8.93, 2.647, 10.013], [2.181, 1.032, 12.468], [10.188, 5.199, 8.413], [9.614, 4.097, 7.375], [7.575, 0.86, 12.716], [8.946, 6.193, 8.697], [3.477, 3.138, 6.338], [1.905, 5.573, 11.756], [4.702, 2.614, 8.42], [5.079, 3.297, 13.311], [8.825, 7.553, 12.096], [4.127, 2.917, 9.878], [4.295, 1.884, 7.036], [9.926, 3.585, 10.884], [2.595, 9.152, 5.99], [4.532, 5.652, 7.35], [8.241, 4.316, 5.042], [0.747, 9.041, 7.909], [3.698, 4.448, 10.095], [1.414, 7.112, 11.669], [8.234, 7.685, 10.589], [10.386, 7.145, 12.21], [8.18, 1.117, 6.004], [0.695, 7.567, 5.632], [9.844, 1.242, 8.013], [0.072, 10.287, 5.81], [0.232, 5.026, 5.161], [1.565, 10.179, 10.125], [2.716, 5.594, 5.575], [6.854, 4.629, 5.856], [5.634, 1.477, 6.223], [7.288, 1.22, 8.414], [5.395, 2.48, 10.786], [9.772, 1.103, 6.362], [8.847, 0.044, 12.132], [5.046, 8.304, 6.803], [3.22, 8.6, 8.533], [7.141, 5.308, 10.504], [7.656, 6.56, 9.589], [6.85, 6.189, 6.366], [1.734, 8.852, 9.191], [0.929, 5.877, 7.59], [10.278, 2.436, 5.563], [2.599, 0.623, 10.954], [7.044, 1.832, 6.918], [7.11, 8.148, 21.007], [3.109, 3.051, 22.945], [5.753, 4.714, 19.438], [1.86, 6.543, 24.532], [5.963, 4.797, 24.956], [4.707, 6.576, 19.36], [5.81, 8.361, 19.475], [0.714, 4.794, 24.958], [1.861, 3.045, 24.532], [4.148, 1.286, 21.308], [8.358, 3.044, 22.946], [1.064, 2.901, 20.493], [4.076, 9.341, 13.976], [9.772, 8.293, 23.428], [7.11, 3.045, 24.532], [9.696, 1.224, 17.178], [8.356, 6.895, 17.43], [0.716, 8.294, 24.952], [4.523, 8.297, 23.427], [5.637, 10.047, 23.142], [4.816, 6.826, 14.123], [3.063, 3.062, 20.698], [7.047, 6.846, 15.975], [0.715, 1.296, 24.955], [8.357, 6.548, 22.945], [4.29, 9.675, 19.1], [9.897, 6.526, 19.23], [8.231, 9.959, 20.899], [3.156, 4.799, 24.904], [8.349, 6.494, 20.808], [0.386, 6.542, 23.142], [1.037, 10.166, 20.438], [2.096, 5.093, 20.185], [5.192, 3.355, 14.933], [3.037, 10.042, 20.668], [9.636, 8.286, 21.172], [0.388, 3.046, 23.141], [3.107, 10.044, 22.944], [1.544, 9.663, 17.852], [9.773, 4.793, 23.429], [9.621, 4.818, 21.284], [7.096, 8.684, 17.961], [8.376, 10.138, 17.242], [9.317, 10.087, 19.204], [8.407, 1.299, 24.903], [1.859, 10.044, 24.529], [0.309, 4.631, 19.453], [6.558, 10.428, 20.009], [1.737, 9.984, 15.092], [9.773, 1.296, 23.428], [5.965, 1.295, 24.957], [7.109, 6.546, 24.531], [3.302, 6.561, 20.799], [3.157, 8.295, 24.902], [0.249, 8.51, 19.324], [3.157, 1.297, 24.897], [4.309, 8.373, 21.322], [8.404, 4.796, 24.9], [4.523, 4.797, 23.428], [4.357, 4.73, 21.3], [8.408, 8.296, 24.904], [8.357, 10.047, 22.946], [8.231, 3.141, 20.838], [5.636, 3.046, 23.143], [3.108, 6.546, 22.945], [5.966, 8.298, 24.954], [7.939, 10.202, 15.318], [0.384, 10.044, 23.142], [2.02, 7.901, 20.027], [4.525, 1.295, 23.426], [7.111, 10.046, 24.533], [5.636, 6.548, 23.14], [5.177, 1.671, 13.153], [7.093, 4.886, 21.028], [4.362, 7.994, 12.985], [6.587, 1.199, 15.033], [2.292, 0.091, 16.544], [6.771, 4.853, 15.584], [9.321, 3.204, 19.192], [4.22, 3.36, 19.083], [0.803, 3.923, 17.675], [6.721, 0.949, 17.269], [2.718, 1.276, 19.37], [3.996, 10.308, 10.99], [9.158, 1.303, 21.268], [6.581, 2.727, 19.831], [4.013, 0.19, 16.546], [10.03, 3.17, 16.126], [1.744, 1.695, 16.697], [4.321, 6.512, 11.598], [10.21, 0.61, 12.665], [5.911, 0.513, 11.328], [0.446, 1.37, 19.125], [9.691, 8.401, 17.371], [7.949, 2.84, 15.262], [7.264, 6.382, 19.062], [8.944, 5.13, 16.55], [5.21, 1.297, 18.828], [6.189, 4.448, 17.499]]}, "structure_after_r2SCAN": {"cell_angstrom": [10.5, 10.5, 30.0], "elements": "Si O Si O Si O Si Si O O O Si O Si O O O Si O O O O Si O Si O O O O Si O O O O O O Si Si Si Si Si O O O O O Si O O O O O O O O O Si O O O Si Si O O O Si O Si O O Si Si O O Hf Hf O O Hf O Hf O O O O Hf Hf O Hf O Hf O O Hf O O O O O Hf O Hf O O O O Hf O O O O Hf O O Hf O O Hf Hf O O Hf O Hf Hf O Hf O O O Hf O O O Hf O O O O O O Hf Hf O O O Tc Ce Tc Ce O O O O O O O O O Ce O O O Ce Ce O O O O Ce O", "tags": "010100001111110111111101100110010010111010000111100000100001010011010010121221122121122112221112211121211111221211112211122212121221221222121222111111111111111111111111111", "positions_angstrom": [[3.743, 9.258, 7.14], [2.787, 1.82, 9.942], [0.996, 9.025, 6.298], [0.868, 2.659, 14.222], [5.669, 6.847, 7.306], [3.729, 0.395, 7.353], [1.188, 6.043, 5.979], [9.689, 3.949, 5.747], [8.688, 9.131, 12.644], [2.526, 7.969, 12.549], [9.064, 4.301, 11.992], [8.727, 1.298, 9.214], [1.432, 7.487, 10.097], [3.489, 5.07, 11.688], [6.398, 7.084, 8.731], [7.994, 6.475, 12.848], [6.552, 4.262, 12.872], [7.65, 5.07, 12.036], [0.176, 4.614, 9.816], [8.782, 0.208, 10.443], [3.904, 4.196, 13.004], [0.629, 2.809, 11.567], [3.985, 4.706, 6.1], [5.842, 8.46, 11.945], [0.873, 1.844, 12.856], [5.349, 4.508, 5.174], [6.988, 3.467, 7.008], [8.92, 2.706, 9.977], [2.22, 1.028, 12.387], [10.188, 5.199, 8.413], [9.614, 4.097, 7.375], [7.597, 0.969, 12.71], [8.946, 6.193, 8.697], [3.477, 3.138, 6.338], [1.938, 5.533, 11.846], [4.702, 2.614, 8.42], [5.247, 3.605, 13.669], [8.883, 7.65, 12.083], [4.133, 2.72, 9.915], [4.295, 1.884, 7.036], [9.959, 3.592, 10.842], [2.595, 9.152, 5.99], [4.532, 5.652, 7.35], [8.241, 4.316, 5.042], [0.747, 9.041, 7.909], [3.74, 4.226, 10.34], [1.461, 7.078, 11.672], [8.302, 7.72, 10.574], [10.443, 7.229, 12.217], [8.18, 1.117, 6.004], [0.695, 7.567, 5.632], [9.844, 1.242, 8.013], [0.072, 10.287, 5.81], [0.232, 5.026, 5.161], [1.458, 10.066, 10.157], [2.716, 5.594, 5.575], [6.854, 4.629, 5.856], [5.634, 1.477, 6.223], [7.288, 1.22, 8.414], [5.255, 2.13, 10.915], [9.772, 1.103, 6.362], [8.864, 0.15, 12.105], [5.046, 8.304, 6.803], [3.22, 8.6, 8.533], [7.166, 5.377, 10.531], [7.675, 6.604, 9.586], [6.85, 6.189, 6.366], [1.724, 8.786, 9.182], [0.929, 5.877, 7.59], [10.278, 2.436, 5.563], [2.545, 0.52, 10.874], [7.044, 1.832, 6.918], [7.888, 8.823, 20.975], [3.874, 3.737, 22.942], [6.524, 5.411, 19.458], [2.625, 7.228, 24.529], [6.729, 5.483, 24.953], [5.48, 7.268, 19.374], [6.553, 9.066, 19.481], [1.479, 5.479, 24.955], [2.626, 3.731, 24.529], [4.928, 1.977, 21.297], [9.124, 3.73, 22.943], [1.812, 3.598, 20.491], [4.256, 9.508, 13.596], [10.537, 8.979, 23.425], [7.876, 3.731, 24.529], [10.375, 1.918, 17.2], [9.063, 7.508, 17.37], [1.481, 8.979, 24.949], [5.288, 8.983, 23.424], [6.403, 10.732, 23.139], [4.952, 6.994, 14.157], [3.813, 3.756, 20.704], [7.721, 7.467, 15.926], [1.481, 1.981, 24.952], [9.123, 7.234, 22.942], [5.044, 10.392, 19.101], [10.677, 7.19, 19.204], [9.009, 10.636, 20.891], [3.922, 5.484, 24.901], [9.129, 7.171, 20.793], [1.151, 7.227, 23.139], [1.79, 10.848, 20.426], [2.867, 5.778, 20.134], [5.66, 3.917, 15.195], [3.785, 10.733, 20.672], [10.41, 8.961, 21.165], [1.154, 3.731, 23.138], [3.872, 10.73, 22.941], [2.239, 10.332, 17.852], [10.538, 5.479, 23.426], [10.397, 5.499, 21.273], [7.804, 9.321, 17.933], [9.107, 10.765, 17.256], [10.077, 10.738, 19.186], [9.173, 1.984, 24.9], [2.624, 10.729, 24.526], [1.066, 5.296, 19.422], [7.341, 11.112, 19.992], [2.299, 10.453, 15.076], [10.538, 1.982, 23.425], [6.73, 1.981, 24.954], [7.874, 7.232, 24.528], [4.056, 7.247, 20.792], [3.923, 8.981, 24.899], [1.01, 9.17, 19.298], [3.922, 1.983, 24.894], [5.07, 9.064, 21.312], [9.17, 5.482, 24.897], [5.288, 5.482, 23.426], [5.116, 5.423, 21.298], [9.173, 8.982, 24.901], [9.122, 10.733, 22.943], [8.986, 3.821, 20.851], [6.402, 3.732, 23.14], [3.873, 7.232, 22.942], [6.731, 8.984, 24.952], [8.681, 10.838, 15.325], [1.149, 10.73, 23.139], [2.787, 8.593, 20.018], [5.29, 1.981, 23.423], [7.876, 10.732, 24.53], [6.402, 7.233, 23.138], [5.304, 1.976, 13.664], [7.858, 5.576, 21.05], [4.458, 7.941, 12.845], [7.323, 1.821, 15.038], [2.976, 0.64, 16.443], [7.341, 5.49, 15.539], [10.053, 3.889, 19.21], [4.983, 4.05, 19.101], [1.51, 4.418, 17.691], [7.421, 1.573, 17.238], [3.474, 1.977, 19.382], [3.912, 10.158, 10.941], [9.928, 1.981, 21.259], [7.34, 3.418, 19.832], [4.691, 0.613, 16.383], [10.683, 3.779, 16.075], [2.49, 2.27, 16.535], [4.358, 6.429, 11.641], [10.206, 0.722, 12.735], [5.501, 0.397, 12.087], [1.198, 2.062, 19.114], [10.381, 9.037, 17.332], [8.569, 3.55, 15.195], [8.056, 7.006, 19.048], [9.661, 5.755, 16.499], [5.957, 2.005, 18.845], [6.927, 5.136, 17.505]]}, "run_times": ["melt and quench of 2 cells with the learned potential PET-MAD, 64 runs (171 atoms): 2,659 to 7,281 s each on 4 vCPUs (AMD EPYC, Intel Xeon).", "r²SCAN relaxation, 127 runs (171 atoms): 703 to 15,956 s each on 16 vCPUs (AMD EPYC, Intel Xeon).", "HSE06 single point, 4 runs (171 atoms): 905 to 3,491 s each on 16 vCPUs (AMD EPYC, Intel Xeon).", "r²SCAN relaxation, with no result as it passed its time limit: 21,604 s on 16 vCPUs (AMD EPYC)."]}